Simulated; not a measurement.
{"step": "Al(CH3)2* + MoO2Br2* → Al(CH3)2Br* + MoO2Br*", "face": "Mo(111)", "about": "Part of a network of reactions for the thermal atomic layer deposition of Mo on itself. The slab was cut from the crystal at rev-vdW-DF2's lattice (a = 3.149 Å), and is 9.7 Å thick, with its lowest 50% of atoms held. In rev-vdW-DF2 its surface energy is 8% above that of the lowest face that was tried, (110). In rev-vdW-DF2's tests of this slab with Cl, CO and an adatom, a finer k-mesh than the energies' moved an energy of adsorption by up to 0.03 eV (1.5%), a wider cell (where the site was the same) by 0.010 eV (0.6%), and more held layers by 0.06 eV (3.7%), where the percentages are of those energies' mean size.", "method": "Plane-wave PAW DFT in our DFT code. rev-vdW-DF2 made the structures and vibrations, from starts that learned potentials proposed, and r²SCAN+rVV10, optB88-vdW and RPBE are single points on those structures. optB88-vdW is close kin to rev-vdW-DF2, so their agreement shows little, and RPBE has no dispersion, so it binds large fragments too weakly. A star marks what is adsorbed. Each fragment is alone in its cell on a clean face, where a film that grows is crowded and rough. Energies are electronic, with no zero-point energy unless they say so. The slab is Mo84, with its lowest 42 atoms held, in a cell of 1.20 nm² by 27.5 Å, with a dipole correction. Its k-mesh is 2×2 shifted for structures and 3×3 shifted for energies, which are extrapolated from a Gaussian smearing of 0.2 eV. Each energy had a search for lower electronic states. rev-vdW-DF2's also tested for a magnet, and the other methods have spin only where it found one. Wavenumbers are with the slab held still, so by the reduced mass the stretch of a bond to one of its atoms is too low, by up to about half where that atom is much the lighter. Reactants and products are each at their lowest found, and apart, from runs that aren't among those timed here. For a metal complex that any cycle doses, a whole silane, H2, O2, O3 and N2O, that is only among the forms in which it lands from the gas. Atoms count as bonded within 1.22 times the sum of their covalent radii plus 0.1 Å, and hollows of different stacking aren't told apart.", "search": "The learned potential PET-MAD began 18 scans and 40 guesses with the bonds half made, and refined the lowest, which it also tried at 24 other places. Another learned potential climbed from 32 copies of the lowest tops. DFT tried 2 of the lowest paths, and a lower one may exist. Moves between sites and conformers are taken to be faster than the step. One calculator jumped between all these structures, which is the likely cause of any warning on its trajectory's energy.", "known_errors": ["Against 15 barriers of small molecules on Ru, Rh, Ir and NiAl, derived from measurements (three are those of functionals that match molecular beams, one of them RPBE), the mean absolute error was 0.41 eV (46% of the mean size) in rev-vdW-DF2, 0.50 (55%) in r²SCAN+rVV10, 0.35 (39%) in optB88-vdW and 0.16 (18%) in RPBE. On average rev-vdW-DF2 put the 7 from the gas 0.56 eV (77%) too low, the 5 splittings on the surface 0.29 eV (31%) too low and the 3 recombinations 0.28 eV (22%) too high. In rev-vdW-DF2, 29 differences between them of over 0.2 eV (0.87 on average) were 58% off, and 86% had the right sign. So rev-vdW-DF2 missed our pass mark (0.2 eV and 25%, with differences under 50% off and 85% right in sign). RPBE met it. Trends between faces are barely tested. No measured case had a halogen, a precursor or a large ligand, or was on Mo or a silicide.", "In all 26 whole reactions that were checked against tabulated enthalpies (of metal halides, carbonyls and RuO₄), all four methods put the way from the gaseous precursor to the film too far uphill, by a mean 1.6 to 1.9 eV a molecule (47% to 57% of the mean size). Their spread doesn't show this error, and how it's shared among the steps is unknown.", "A random 162 steps were searched again on PET-MAD alone, about three times as hard and from another seed. In rev-vdW-DF2 its top was over 0.1 eV lower (about 14% of a typical barrier) in 24, and that much higher in 11. Only 10 of the lower ones were converged saddles that lead to the products, and those were at most 0.5 eV lower.", "As a test of the program alone, VASP made r²SCAN+rVV10 single points on the same structures for 1099 steps of smaller fragments without spin. Its barriers differed from our DFT code's by a mean 0.004 eV (0.6% of their mean size), and by at most 0.03."], "outcome": "The top is a saddle that was converged on DFT's forces, with a negative curvature along its mode. DFT relaxations from its two sides gave the structures before and after it. Those could stop at 0.05 eV/Å, so either may be a shelf and no true minimum.", "reaction_energy_eV": {"rev-vdW-DF2": -0.34, "r²SCAN+rVV10": -0.36, "optB88-vdW": -0.39, "RPBE": -0.47, "range": "0.13 eV, 33% of their mean size (0.05 eV without RPBE)", "signs": "agree"}, "in_rev-vdW-DF2": {"apart": {"Al(CH3)2*": "Al to 7 Mo; C to 1 Mo (×2)", "MoO2Br2*": "Mo to 7 Mo; Br to 2 Mo (×2); O to 1 Mo; O to 2 Mo", "Al(CH3)2Br*": "Al to 7 Mo; Br to 1 Mo; C to 1 Mo (×2)", "MoO2Br*": "Mo to 7 Mo; Br to 1 Mo; O to 2 Mo (×2)"}, "along_the_path": {"before": {"eV_against_the_top_on_the_structures_mesh": -0.31, "parting_Mo10–Br12_Å": 2.65, "forming_Al1–Br12_Å": 3.87, "bonded": "Al to 7 Mo; C to 1 Mo (×2); Mo to 7 Mo; Br to 2 Mo; Br to 1 Mo; O to 2 Mo; O to 1 Mo"}, "top": {"eV_against_the_top_on_the_structures_mesh": 0.0, "parting_Mo10–Br12_Å": 3.49, "forming_Al1–Br12_Å": 2.95, "bonded": "Al to 7 Mo; C to 1 Mo (×2); Mo to 7 Mo; Br to 2 Mo; Br to 1 Mo; O to 2 Mo; O to 1 Mo"}, "after": {"eV_against_the_top_on_the_structures_mesh": -0.04, "parting_Mo10–Br12_Å": 3.86, "forming_Al1–Br12_Å": 2.59, "bonded": "Al to 7 Mo; C to 1 Mo (×2); Mo to 7 Mo; Br to 2 Mo; Br to 1 Mo; O to 2 Mo; O to 1 Mo"}}, "at_the_top": {"bonds_to_the_slab_Å": {"Al1–Mo(s)": [2.66, 2.68, 2.72, 2.9, 3.08, 3.12, 3.15], "C2–Mo(s)": [2.25], "C6–Mo(s)": [2.4], "Mo10–Mo(s)": [2.6, 2.72, 2.84, 2.88, 2.96, 3.15, 3.22], "Br11–Mo(s)": [2.62, 2.81], "Br12–Mo(s)": [2.55], "O13–Mo(s)": [2.05, 2.06], "O14–Mo(s)": [1.91]}, "own_bonds_Å": {"Al1–C2": 2.2, "Al1–C6": 2.14, "Mo10–Br11": 2.72, "Al1–Br12": 2.95, "Mo10–O13": 2.03, "Mo10–O14": 1.93}, "bader_charge_e": -1.83, "bader_charges_e": {"Al1": 1.51, "C2": -0.7, "C6": -0.71, "Mo10": 0.99, "Br11": -0.5, "Br12": -0.57, "O13": -1.04, "O14": -0.98}, "work_function_eV": {"clean": 4.27, "with_it": 4.39}, "d_band_centre_of_the_bonded_atoms_when_clean_eV": -0.17, "largest_move_of_a_slab_atom_Å": 0.25, "wavenumbers_cm-1": "42i 50 76 94 106 121 131 144 153 161 166 180 182 196 212 226 236 281 312 371 383 416 421 438 492 521 563 602 613 654 1164 1193 1348 1365 1371 1391 2804 2840 2920 2925 2972 3004", "structure_Å": "Al1 0.00 0.00 1.11; C2 1.79 -0.51 2.28; H3 2.49 0.30 2.56; H4 2.34 -1.49 2.23; H5 1.10 -0.65 3.13; C6 -0.40 1.68 2.37; H7 -0.74 1.00 3.18; H8 0.56 2.12 2.68; H9 -1.17 2.49 2.42; Mo10 -4.49 -1.56 1.08; Br11 -3.53 0.78 2.06; Br12 -1.44 -2.01 2.72; O13 -6.16 -0.42 1.22; O14 -5.42 -3.04 1.90; Mo(s) -0.10 -0.07 -1.56; Mo(s) -2.59 0.45 -0.57; Mo(s) 0.74 -2.47 -0.70; Mo(s) 1.59 1.87 -0.73; Mo(s) -0.86 2.39 0.13; Mo(s) 2.41 -0.53 0.12; Mo(s) -1.80 -2.07 0.20; Mo(s) -4.32 -1.53 -1.51; Mo(s) -6.85 -1.06 -0.61; Mo(s) -3.48 -3.94 -0.71; Mo(s) -5.22 0.99 0.07; Mo(s) -6.00 -3.63 0.17"}}, "run_times": ["a search for a fragment's poses with the learned potential PET-MAD (93 atoms): 916 s on 16 vCPUs (Intel Xeon).", "a search for a step's saddles with the learned potential PET-MAD (98 atoms): 2,145 s on 16 vCPUs (AMD EPYC).", "rev-vdW-DF2 search for a saddle and its ends in our DFT code, with the learned potential PET-MAD choosing the steps, 2 runs (98 atoms): 847 to 3,439 s each on 16 vCPUs (AMD EPYC).", "rev-vdW-DF2 relaxation of a slab in our DFT code (84 atoms): 71 s on 16 vCPUs (Intel Xeon).", "rev-vdW-DF2 single point on a slab in our DFT code, with a search for lower electronic states, 3 runs (84 to 98 atoms): 73 to 970 s each on 16 vCPUs (AMD EPYC, Intel Xeon).", "r²SCAN+rVV10 single point on a slab in our DFT code, with a search for lower electronic states, 2 runs (84 to 98 atoms): 220 to 1,027 s each on 16 vCPUs (AMD EPYC, Intel Xeon).", "optB88-vdW single point on a slab in our DFT code, with a search for lower electronic states, 2 runs (84 to 98 atoms): 70 to 502 s each on 16 vCPUs (AMD EPYC, Intel Xeon).", "RPBE single point on a slab in our DFT code, with a search for lower electronic states, 2 runs (84 to 98 atoms): 80 to 236 s each on 16 vCPUs (AMD EPYC, Intel Xeon).", "searches for saddles and their ends with a learned potential, and not DFT (98 atoms): 49 s on one shared H100.", "rev-vdW-DF2 force constants of an adsorbate by finite differences in our DFT code, 3 runs (98 atoms): 695 to 2,093 s each on 16 vCPUs (AMD EPYC, Intel Xeon)."]}